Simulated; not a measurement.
{"fragment": "SiH2Cl2", "formula": "SiH2Cl2", "covered_by": "CO*, 6 in the cell, or 5.7 a nm²", "face": "δ-Ni₂Si(100)", "about": "Part of a network of reactions for the thermal atomic layer deposition of Ni2Si on itself. The slab was cut from the crystal at rev-vdW-DF2's lattice (a = 5.016, b = 3.715, c = 7.040 Å), and is 6.9 Å thick, with its lowest 44% of atoms held and Ni outermost. In rev-vdW-DF2 it had the lowest surface energy, by only 1 to 3%, of 57 endings of 9 low-index faces that aren't polar, each in its smallest cell, at chemical potentials midway between those of the film's equilibria with its two neighbouring solids. In rev-vdW-DF2's tests of this slab with Cl, CO and an adatom, a finer k-mesh than the energies' moved an energy of adsorption by up to 0.007 eV (0.5%), a wider cell (where the site was the same) by 0.009 eV (0.7%), and more held layers by 0.07 eV (5.0%), where the percentages are of those energies' mean size. The film is taken to be this form of the crystal, though it may grow in another, or be amorphous.", "method": "Plane-wave PAW DFT in our DFT code. rev-vdW-DF2 made the structures and vibrations, from starts that learned potentials proposed, and r²SCAN+rVV10, optB88-vdW and RPBE are single points on those structures. optB88-vdW is close kin to rev-vdW-DF2, so their agreement shows little. RPBE has no dispersion, so it binds large fragments too weakly, to the slab and to each other. A star marks what is adsorbed. Energies are electronic, with no zero-point energy unless they say so. PET-MAD ran with D3 dispersion. The slab is Ni48Si24, with its lowest 32 atoms held, in a cell of 1.05 nm² by 27.5 Å, with a dipole correction. Its k-mesh is 2×2 shifted for structures and 3×3 for energies, which are extrapolated from a Gaussian smearing of 0.2 eV. Each energy had a search for lower electronic states. rev-vdW-DF2's also tested for a magnet, and the other methods have spin only where it found one. In a bond or a structure the slab's atoms are marked (s) and the layer's (l), and z is from the slab's highest atom under the layer alone. Atoms count as bonded within 1.22 times the sum of their covalent radii plus 0.1 Å, and hollows of different stacking aren't told apart. Wavenumbers are with the slab held still, so by the reduced mass the stretch of a bond to one of its atoms is too low, by up to about half where that atom is much the lighter. The layer is held still too, so the stretch of a heavy atom's bond to one of its light atoms can be several times too low. The layer's copies are spectators, and whatever the equation names is added to them. Every structure has that same count, which stay whole on the slab but are arranged anew, and its energy is taken against the layer alone, as its own search arranged it, which needn't be the lowest way. What is added can squeeze the spectators into the rest of a small cell, which can cost more than on a wide face at this coverage. Only a metal atom that is added, bare or in a complex, may bond to spectators, and not if one of its ligands is their like. Any other bond to one counts as another species, and so as another step. Whether such a layer would form, or last at a process's temperature, isn't tested here.", "the_layer_alone_in_rev-vdW-DF2": {"copies_by_their_bonds": {"C to 1 Ni": 6}}, "known_errors": ["Against 9 binding energies of H, O and small molecules on Ru, Rh and Ir, derived from measurements, the mean absolute error was 0.33 eV (29% of the mean size) in rev-vdW-DF2, 0.49 (43%) in r²SCAN+rVV10, 0.33 (29%) in optB88-vdW and 0.29 (25%) in RPBE. In rev-vdW-DF2, all of them were too strong. RPBE's error is mostly that of NH₃ and two alkanes, which it binds too weakly or not at all. In rev-vdW-DF2, 7 differences between them of over 0.2 eV (0.61 on average) were 25% off, and 100% had the right sign. So rev-vdW-DF2 missed our pass mark (0.2 eV and 25%, with differences under 50% off and 85% right in sign). Trends between faces are barely tested. No measured case had a halogen, a precursor or a large ligand, or was on Mo or a compound.", "That check is of clean faces. Among spectators only two values were checked, water's binding among O on Ru and CO's barrier to burning among O on Rh (with 0.44 of a layer, against the measured 0.5), and the mean absolute error was 0.18 eV (20% of the mean size) in rev-vdW-DF2, 0.33 (37%) in r²SCAN+rVV10, 0.18 (21%) in optB88-vdW and 0.27 (30%) in RPBE. These are too few for a pass.", "A lower arrangement may exist. A fragment that is no step's reactant has seldom had such a start.", "Of 161 random states and tops on covered faces, a search twice as long from another seed found one lower by over 0.1 eV for 29 (18%), by 1.12 eV at most, and only a higher one for 25. It found one for 1 of the 2 that had none.", "In 14 random cases with no spin in the narrower cells, VASP's r²SCAN+rVV10 gave the saddles' heights over their two ends within 0.008 eV of this program's on average (1.0% of their mean size), and 0.04 eV at worst."], "search": "The learned potential PET-MAD relaxed 56 starts, and then 32 changes to the lowest. The starts brought the free molecule down onto the layer or into a hole in it, or took its poses from the clean face, so a lower form may lie behind a barrier. Some were set aside, as it broke up (5 starts). Another learned potential relaxed the lowest again. DFT relaxed 4 of the proposed structures.", "reaction": "SiH2Cl2(g) → SiH2Cl2*", "its_energy_eV": {"covered": {"rev-vdW-DF2": -1.29, "r²SCAN+rVV10": -1.59, "optB88-vdW": -1.26, "RPBE": -0.1, "range": "1.49 eV, 141% of their mean size (0.33 eV without RPBE)", "signs": "agree"}, "clean": {"rev-vdW-DF2": -1.85, "r²SCAN+rVV10": -2.15, "optB88-vdW": -1.72, "RPBE": -1.02}}, "rise_from_the_clean_face_eV": {"rev-vdW-DF2": 0.56, "r²SCAN+rVV10": 0.57, "optB88-vdW": 0.47, "RPBE": 0.92, "range": "0.45 eV, 71% of their mean size (0.10 eV without RPBE)", "signs": "agree"}, "entrance": "PET-MAD pressed the molecule through the layer onto the slab and lifted it off in several ways, and DFT relaxed only the highest point of the lowest one or two, with the height of its centre held and springs that keep its bonds from stretching far, which can raise it. A point whose layer then moved by over 0.8 Å is passed over, so the easiest way in may be lower. It lay 4.4 Å from the slab, and at -0.24 eV against the free molecule in rev-vdW-DF2. So no clear barrier over the gas was seen, but the potential may hide one further in. The layer moved by up to 0.4 Å in that relaxation, so a point further in may lie higher.", "in_rev-vdW-DF2": {"bonded": "Si to 2 Ni; H to 1 Ni (×2)", "bonded_on_the_clean_face": "Si to 2 Ni; H to 1 Ni (×2)", "bonds_to_the_slab_Å": {"Si2–Ni(s)": [2.24, 2.3], "H3–Ni(s)": [1.56], "H4–Ni(s)": [1.56]}, "own_bonds_Å": {"Cl1–Si2": 2.06, "Si2–H3": 1.77, "Si2–H4": 1.76, "Si2–Cl5": 2.06}, "bader_charge_e": -0.05, "bader_charges_e": {"Cl1": -0.72, "Si2": 2.12, "H3": -0.36, "H4": -0.37, "Cl5": -0.72}, "work_function_eV": {"the_layer_alone": 5.7, "with_it": 5.76}, "wavenumbers_cm-1": "70 75 82 126 139 246 267 498 501 521 534 817 889 1644 1679", "to_the_nearest_spectators_Å": ["Cl1–C(l) 3.24", "Cl5–C(l) 3.24", "Cl5–C(l) 3.34"], "structure_Å": "Cl1 0.00 0.00 2.99; Si2 1.06 -1.24 1.72; H3 2.21 -0.02 1.16; H4 -0.15 -2.50 1.53; Cl5 2.34 -2.23 2.99; Ni(s) 1.82 -0.43 -0.30; Ni(s) 0.07 -2.28 0.00; C(l) -0.85 2.64 1.31; C(l) 5.03 -2.93 1.31; C(l) 2.63 -5.30 1.70"}, "doubts": ["Some of these results are doubtful; see the notes after them."], "notes_on_the_results": {"doubts": ["In rev-vdW-DF2 1 of 4 starts of SiH2Cl2* didn't stay as they were. The lowest of those became SiHCl2* + H*, 0.25 eV above the given state, which may be short-lived.", "On PET-MAD 42 of 112 starts of SiH2Cl2* on the clean face broke up, so it may split as it lands. Its state is only the lowest that stayed whole."]}, "run_times": ["a search for a fragment's layers with the learned potential PET-MAD (112 atoms): 4,357 s on 16 vCPUs (AMD EPYC).", "anneals by molecular dynamics, and relaxations with a learned potential, and not DFT (84 atoms): 110 s on one shared H100.", "relaxations with a learned potential, and not DFT, 2 runs (84 to 89 atoms): 1 to 2 s each on one shared H100.", "rev-vdW-DF2 relaxation of a slab in our DFT code, 9 runs (84 to 89 atoms): 69 to 365 s each on 16 vCPUs (AMD EPYC, Intel Xeon).", "rev-vdW-DF2 single point on a slab in our DFT code, with a search for lower electronic states, 5 runs (84 to 89 atoms): 38 to 335 s each on 16 vCPUs (AMD EPYC, Intel Xeon).", "a search for a fragment's poses with the learned potential PET-MAD (77 atoms): 898 s on 16 vCPUs (AMD EPYC).", "a search for a fragment's poses among spectators with the learned potential PET-MAD (89 atoms): 808 s on 16 vCPUs (Intel Xeon).", "r²SCAN+rVV10 single point on a slab in our DFT code, with a search for lower electronic states, 3 runs (84 to 89 atoms): 119 to 442 s each on 16 vCPUs (AMD EPYC, Intel Xeon).", "optB88-vdW single point on a slab in our DFT code, with a search for lower electronic states, 3 runs (84 to 89 atoms): 74 to 88 s each on 16 vCPUs (Intel Xeon).", "RPBE single point on a slab in our DFT code, with a search for lower electronic states, 3 runs (84 to 89 atoms): 61 to 69 s each on 16 vCPUs (Intel Xeon).", "rev-vdW-DF2 force constants of an adsorbate by finite differences in our DFT code (89 atoms): 506 s on 16 vCPUs (AMD EPYC).", "rev-vdW-DF2 relaxation with a molecule's height held in our DFT code, with the learned potential PET-MAD choosing the steps, 2 runs (89 atoms): 90 to 161 s each on 16 vCPUs (AMD EPYC)."]}